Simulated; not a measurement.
{"formula": "BaSi(AsO4)2", "space_group": "C2/m", "property": "band gap under pressure", "method": {"name": "r²SCAN, from cells of slightly less and more volume with the shape and atoms relaxed, at 0 K", "program": "dft", "known_error": "In our tests of r²SCAN on nine mostly stiff crystals without moments, the gap's dE/d ln V was on average 1.0 eV from the measured one and its dE/dP 7 meV per GPa, though a soft crystal's error per GPa can be many times that."}, "notes": ["The remaining notes are on the crystal's structure and ground state.", "The gap in r²SCAN is typically 20 to 30% too narrow, by our tests."], "structure": {"cell": {"a": 8.02, "b": 5.197, "c": 7.739, "beta": 94.76}, "sites": [["Ba", "2a", 0, 0, 0], ["Si", "2c", 0, 0, 0.5], ["As", "4i", 0.3687, 0, 0.6878], ["O", "4i", 0.2176, 0, 0.5252], ["O", "4i", 0.3178, 0, 0.8915], ["O", "8j", -0.0062, 0.2377, 0.668]], "relaxed_in": "r²SCAN", "starting_structure": "a calculated one from the Open Quantum Materials Database"}, "values": {"gap_slope_with_pressure_meV_per_GPa": 41.4, "gap_slope_with_log_volume_eV": -2.72, "least_direct_gap_slope_with_log_volume_eV": -1.05, "hydrostatic_bulk_modulus_GPa": 65.8}, "ground_state": {"method": "r²SCAN", "program": "dft", "energy_above_hull_meV_per_atom": 42, "band_gap_eV": 4.38, "magnetic_order": "none"}, "notes_on_the_results": {"notes": ["With 2% less and more volume (steps of 0.02 in ln V), and the shape and atoms relaxed, the pressure changes by +1.37 and −1.26 GPa, which is a bulk modulus of 65.8 GPa. Each 1% of volume changes a by 0.45%, b by 0.08% and c by 0.43%, and the angles too.", "The r²SCAN gap changes by +53 meV when squeezed and by −56 meV when stretched, so dE/d ln V is −2.72 eV and dE/dP is 41.4 meV per GPa.", "The least direct gap changes by +21 meV when squeezed and by −22 meV when stretched, so its dE/d ln V is −1.05 eV and its dE/dP is 16.0 meV per GPa."]}, "run_times": {"this_property": ["r²SCAN relaxation in a fixed cell, 7 runs (12 atoms, 256 k-points): from 8 s (3 steps) to 20 s (5 steps) on 16 vCPUs (AMD EPYC), summing to 95 s.", "r²SCAN single point with band energies, 3 runs (12 atoms, 64 k-points): from 13 s (bands at 42 k-points) to 15 s (bands at 54 k-points) on 4 vCPUs (AMD EPYC), summing to 41 s.", "Together these used 28 vCPU-minutes."]}}